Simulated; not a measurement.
{"material": "amorphous SiO₂/largely crystalline HfO₂ with an oxide layer of 75% Pb and 25% Sm", "family": "dipole layers between amorphous silica and largely crystalline hafnia", "design": {"dopant": "Pb", "codopant": "Sm", "share": 25}, "added_cations_1e14_per_cm2": {"Pb": 5.44, "Sm": 1.81}, "method": "Learned potentials made this structure. NEP89 quenched the two films, and PET-MAD relaxed them, and then, with every mass set to 25 u, melted the middle of the stack at 5000 K, held it at 3200 K for 4.5 ps, cooled it to 1400 K in 9 ps and then to 100 K, and relaxed it. r²SCAN in our DFT code at 500 eV (PAW, Γ point, dipole correction) then relaxed it for up to 12 steps, towards 0.12 eV/Å. Atoms tagged 0 stayed where the potentials put them, and those tagged 2 moved as one body. The undoped stacks' and crystalline oxides' values were calculated beforehand in our DFT code, with the same PAW files. A threshold shift is the vacuum step of a blank, which is the same stack with a layer of HfO₂, less this stack's. The learned potential is poor for open 4f shells, so it melted Y in place of Sm, and only the DFT relaxation tells the two apart. There Sm is trivalent, with its 4f electrons held in the core, so their levels are left out of the gap.", "check_against_measurements": "This method missed its check: for six elements, differences between mean shifts were 0.32 V off, where 0.25 was allowed and predicting no change gives 0.44. That supports a large change's direction, and not its size. The other quantities are unchecked. No measured shift was compared for Pb. No measured shift was compared for Sm.", "limits": "There is no silicon channel, gate metal or fixed charge, and the layer was put at the interface by hand. The potentials have no explicit long-range electrostatics. PET-MAD's energies favour large dipoles more than r²SCAN's do, so it probably exaggerates differences between layers. The slab's free faces can set its gap. The melt's height is fixed by an assumed volume for each oxide, which the added thickness mostly repeats.", "note": "This is one small glass. Its step scatters from glass to glass by 0.6 to 1.2 V, depending on the layer, so only the mean of many is a prediction. A state's shares are as our DFT code divides it among the atoms, and another division would give other shares.", "caution": "Some of these results are doubtful; see the notes after them.", "zero_of_the_shifts": "The blank only adds HfO₂ to HfO₂, which should shift nothing, yet its vacuum step lies 0.26 ± 0.05 V from that of the stack with no layer, for an unknown cause. So the zero of these shifts is unsure by about that much, and those from the blank were mostly more negative than the measured ones.", "threshold_shift_of_all_cells_V": {"mean": -0.701, "standard_error": 0.072, "cells": 126, "mean_from_the_stack_with_no_layer": -0.436}, "r2SCAN": {"vacuum_step_hafnia_less_silica_eV": -0.852, "slab_gap_eV": 3.299, "highest_filled_state_shares": {"O": 0.73, "Si": 0.0, "Hf": 0.02, "Pb": 0.23, "Sm": 0.01}, "lowest_empty_state_shares": {"O": 0.42, "Si": 0.01, "Hf": 0.04, "Pb": 0.51, "Sm": 0.02}, "threshold_shift_V": -0.939, "largest_force_left_eV_per_angstrom": 0.595, "dopants": {"Pb": {"effective_coordination_number": 3.64, "oxygen_bond_angstrom": 2.384, "share_of_its_oxygens_on_Si": 0.22, "share_of_its_oxygens_on_Hf": 0.72}, "Sm": {"effective_coordination_number": 3.9, "oxygen_bond_angstrom": 2.242, "share_of_its_oxygens_on_Si": 0.56, "share_of_its_oxygens_on_Hf": 0.33}}, "Si_O_Si_bridges": 45, "oxygens_on_one_Si": 6, "O_O_bonds": 0}, "structure_from_the_learned_potentials": {"cell_angstrom": [10.5, 10.5, 30.0], "elements": "O O Si O Si O Si O O O O Si O Si O O Si O O O O O O Si O O O O Si O O O Si Si Si O O Si O O Si O Si O O Si Si O O Si O Si Si O Si Si O O O O O O O O O O O Si O O Si Si Hf O O Hf O Hf Hf O O O O O O Hf O Hf O O O O O Hf Hf O Hf Hf O O Hf Hf O O Hf Hf Hf O O Hf O Hf O O O O O O Hf Hf O O O Hf O Hf O O O O O O O O O O O O Hf O O O Hf Hf O Pb Pb Pb O O O O Sm Sm O Pb O Pb O Pb O", "tags": "11100011000100101010111111001111011110100100110001010000101110011011010122222211221222221121222212211121121121211122221212121121112111112112112111111111111111111", "positions_angstrom": [[7.664, 3.602, 10.751], [3.404, 5.912, 10.031], [0.464, 6.336, 11.165], [10.055, 2.446, 9.239], [4.059, 4.326, 6.289], [10.076, 6.903, 8.081], [4.47, 8.028, 13.44], [7.088, 1.041, 12.209], [9.13, 8.247, 6.202], [6.52, 6.773, 8.044], [8.006, 0.011, 6.134], [4.797, 6.419, 10.719], [5.602, 4.932, 6.223], [1.937, 6.441, 5.981], [1.115, 7.324, 10.03], [5.473, 0.71, 6.872], [7.756, 4.334, 12.218], [7.048, 4.171, 8.276], [7.721, 6.024, 12.257], [9.766, 10.467, 7.987], [8.904, 0.312, 10.42], [5.447, 7.767, 10.038], [4.712, 6.826, 12.309], [3.895, 1.848, 9.61], [5.462, 2.431, 9.521], [9.997, 5.071, 10.646], [3.003, 5.303, 5.443], [2.064, 6.485, 7.607], [8.405, 0.146, 11.946], [9.047, 3.686, 13.001], [3.211, 3.223, 10.097], [1.037, 3.764, 20.508], [3.913, 1.186, 6.716], [8.354, 7.509, 11.698], [6.404, 3.77, 9.712], [6.622, 1.522, 14.756], [9.926, 7.33, 11.961], [9.46, 9.825, 6.497], [5.693, 5.072, 10.418], [7.665, 1.368, 8.329], [1.809, 9.397, 6.239], [8.024, 7.696, 10.114], [6.841, 5.403, 7.221], [6.835, 9.361, 8.248], [8.088, 9.047, 12.326], [0.188, 3.642, 10.163], [6.793, 7.977, 9.103], [0.389, 10.054, 5.714], [3.007, 0.001, 6.006], [3.74, 0.408, 12.379], [3.948, 2.685, 5.997], [2.89, 4.575, 9.25], [1.074, 7.456, 8.442], [0.328, 6.162, 5.676], [9.141, 1.09, 9.004], [9.542, 6.713, 6.554], [4.46, 9.45, 12.621], [3.537, 4.511, 7.77], [3.697, 0.713, 10.75], [4.678, 1.617, 12.996], [1.288, 4.366, 9.199], [3.166, 1.264, 8.161], [1.465, 8.93, 7.802], [0.486, 2.392, 14.3], [1.536, 5.873, 12.232], [2.218, 7.992, 5.477], [9.592, 0.879, 12.869], [6.24, 1.974, 13.268], [8.254, 5.712, 6.441], [0.513, 2.823, 11.546], [6.946, 0.243, 7.378], [10.2, 2.501, 12.922], [9.821, 8.882, 24.119], [2.817, 2.384, 22.55], [8.066, 4.788, 24.546], [8.07, 0.974, 23.031], [9.815, 2.386, 22.548], [4.568, 0.974, 23.034], [4.622, 5.268, 19.091], [9.765, 1.178, 18.924], [2.818, 7.632, 22.534], [1.069, 10.026, 24.551], [8.159, 8.987, 20.413], [8.072, 10.03, 24.552], [9.819, 5.105, 22.731], [6.32, 8.883, 24.123], [6.318, 10.359, 22.742], [1.071, 6.22, 23.014], [2.998, 9.381, 19.151], [8.053, 3.759, 20.62], [4.566, 10.03, 24.557], [10.016, 9.164, 18.6], [9.824, 7.632, 22.531], [2.82, 3.638, 24.132], [6.318, 3.641, 24.127], [8.067, 2.344, 24.503], [2.825, 2.76, 20.444], [9.817, 3.638, 24.13], [9.82, 10.359, 22.736], [7.741, 9.878, 17.142], [4.58, 0.227, 18.982], [8.049, 5.171, 19.068], [4.57, 2.342, 24.507], [6.441, 6.53, 18.931], [6.481, 7.747, 20.458], [1.069, 0.973, 23.03], [9.792, 2.589, 20.416], [1.066, 6.49, 20.857], [1.069, 7.584, 24.49], [9.873, 7.831, 20.35], [1.069, 4.782, 24.548], [1.051, 5.134, 18.884], [1.084, 1.228, 20.807], [5.791, 9.249, 19.407], [6.319, 5.106, 22.726], [8.072, 7.59, 24.485], [6.314, 2.385, 22.547], [2.821, 5.102, 22.734], [2.623, 7.804, 20.421], [8.07, 6.223, 23.012], [4.585, 3.838, 20.718], [4.57, 4.787, 24.548], [8.137, 6.466, 20.875], [2.819, 8.881, 24.122], [8.03, 5.197, 16.977], [8.082, 0.002, 19.059], [1.065, 2.339, 24.504], [4.528, 6.742, 20.748], [1.326, 0.463, 16.857], [9.725, 3.879, 18.772], [6.321, 7.635, 22.533], [1.0, 9.053, 20.592], [4.511, 0.235, 16.944], [6.234, 4.027, 18.836], [6.509, 3.607, 13.044], [9.819, 6.457, 18.875], [4.573, 7.589, 24.485], [8.058, 1.227, 20.889], [6.326, 2.658, 20.418], [2.819, 10.357, 22.738], [4.614, 5.817, 17.062], [4.55, 1.237, 20.833], [4.57, 6.221, 23.013], [1.081, 0.033, 19.038], [2.8, 1.468, 18.845], [9.672, 3.562, 16.457], [3.462, 7.738, 16.764], [2.902, 2.037, 16.649], [2.614, 6.646, 18.779], [5.604, 8.226, 14.637], [2.933, 4.104, 18.832], [0.147, 8.656, 15.028], [0.82, 0.147, 14.629], [6.177, 10.177, 15.705], [6.42, 1.285, 18.88], [1.139, 6.538, 14.293], [2.366, 0.357, 13.192], [9.271, 8.05, 16.71], [0.912, 4.837, 16.941], [6.282, 5.483, 15.65], [3.117, 7.661, 14.288]]}, "structure_after_r2SCAN": {"cell_angstrom": [10.5, 10.5, 30.0], "elements": "O O Si O Si O Si O O O O Si O Si O O Si O O O O O O Si O O O O Si O O O Si Si Si O O Si O O Si O Si O O Si Si O O Si O Si Si O Si Si O O O O O O O O O O O Si O O Si Si Hf O O Hf O Hf Hf O O O O O O Hf O Hf O O O O O Hf Hf O Hf Hf O O Hf Hf O O Hf Hf Hf O O Hf O Hf O O O O O O Hf Hf O O O Hf O Hf O O O O O O O O O O O O Hf O O O Hf Hf O Pb Pb Pb O O O O Sm Sm O Pb O Pb O Pb O", "tags": "11100011000100101010111111001111011110100100110001010000101110011011010122222211221222221121222212211121121121211122221212121121112111112112112111111111111111111", "positions_angstrom": [[7.704, 3.644, 10.684], [3.37, 5.917, 9.96], [0.44, 6.349, 11.16], [10.055, 2.446, 9.239], [4.059, 4.326, 6.289], [10.076, 6.903, 8.081], [4.29, 8.062, 13.268], [7.046, 1.091, 12.057], [9.13, 8.247, 6.202], [6.52, 6.773, 8.044], [8.006, 0.011, 6.134], [4.751, 6.419, 10.639], [5.602, 4.932, 6.223], [1.937, 6.441, 5.981], [1.123, 7.325, 10.028], [5.473, 0.71, 6.872], [7.79, 4.385, 12.144], [7.048, 4.171, 8.276], [7.731, 6.066, 12.225], [9.766, 10.467, 7.987], [8.901, 0.264, 10.379], [5.435, 7.775, 10.015], [4.546, 6.838, 12.198], [3.916, 1.872, 9.572], [5.464, 2.47, 9.487], [9.964, 5.101, 10.6], [3.003, 5.303, 5.443], [2.064, 6.485, 7.607], [8.355, 0.167, 11.884], [9.03, 3.678, 12.964], [3.197, 3.22, 10.08], [0.57, 3.825, 19.945], [3.913, 1.186, 6.716], [8.362, 7.546, 11.678], [6.404, 3.794, 9.7], [6.79, 1.715, 14.609], [9.929, 7.386, 11.927], [9.46, 9.825, 6.497], [5.677, 5.09, 10.39], [7.665, 1.368, 8.329], [1.809, 9.397, 6.239], [8.029, 7.721, 10.098], [6.841, 5.403, 7.221], [6.835, 9.361, 8.248], [8.047, 9.077, 12.31], [0.162, 3.669, 10.136], [6.793, 7.977, 9.103], [0.389, 10.054, 5.714], [3.007, 0.001, 6.006], [3.79, 0.468, 12.295], [3.948, 2.685, 5.997], [2.859, 4.564, 9.227], [1.074, 7.456, 8.442], [0.328, 6.162, 5.676], [9.141, 1.09, 9.004], [9.542, 6.713, 6.554], [4.582, 9.548, 12.615], [3.537, 4.511, 7.77], [3.818, 0.713, 10.679], [4.719, 1.641, 12.994], [1.264, 4.362, 9.158], [3.166, 1.264, 8.161], [1.465, 8.93, 7.802], [0.499, 2.333, 14.209], [1.474, 5.784, 12.202], [2.218, 7.992, 5.477], [9.537, 0.887, 12.797], [6.288, 2.079, 13.149], [8.254, 5.712, 6.441], [0.5, 2.848, 11.509], [6.946, 0.243, 7.378], [10.191, 2.484, 12.866], [9.335, 8.933, 23.512], [2.332, 2.436, 21.944], [7.58, 4.84, 23.939], [7.584, 1.026, 22.424], [9.33, 2.438, 21.941], [4.082, 1.026, 22.427], [4.23, 5.263, 18.537], [9.299, 1.332, 18.272], [2.332, 7.684, 21.927], [0.583, 10.078, 23.944], [7.6, 9.029, 19.761], [7.586, 10.082, 23.945], [9.334, 5.156, 22.125], [5.834, 8.935, 23.516], [5.832, 10.411, 22.135], [0.585, 6.272, 22.407], [2.433, 9.474, 18.564], [7.556, 3.802, 20.069], [4.08, 10.081, 23.95], [9.511, 9.26, 18.062], [9.338, 7.684, 21.925], [2.334, 3.689, 23.525], [5.833, 3.692, 23.52], [7.581, 2.396, 23.896], [2.377, 2.816, 19.876], [9.332, 3.69, 23.523], [9.335, 10.41, 22.129], [7.228, 9.833, 16.676], [4.04, 0.322, 18.331], [7.57, 5.215, 18.522], [4.085, 2.394, 23.901], [5.976, 6.58, 18.312], [5.947, 7.808, 19.844], [0.583, 1.025, 22.423], [9.319, 2.651, 19.852], [0.558, 6.528, 20.249], [0.583, 7.636, 23.883], [9.374, 7.904, 19.752], [0.584, 4.834, 23.941], [0.578, 5.144, 18.349], [0.579, 1.292, 20.231], [4.98, 9.165, 18.872], [5.833, 5.157, 22.119], [7.586, 7.642, 23.878], [5.828, 2.437, 21.94], [2.335, 5.154, 22.127], [2.102, 7.862, 19.812], [7.584, 6.275, 22.405], [4.168, 3.851, 20.13], [4.085, 4.838, 23.941], [7.677, 6.516, 20.257], [2.333, 8.933, 23.515], [7.642, 5.184, 16.416], [7.701, 0.074, 18.449], [0.579, 2.391, 23.898], [4.013, 6.729, 20.134], [0.868, 0.493, 16.425], [9.238, 3.995, 18.278], [5.835, 7.687, 21.926], [0.497, 9.09, 20.045], [4.037, 0.198, 16.341], [5.814, 4.032, 18.231], [6.47, 3.699, 12.869], [9.363, 6.561, 18.202], [4.087, 7.641, 23.878], [7.616, 1.271, 20.292], [5.869, 2.648, 19.825], [2.333, 10.409, 22.131], [4.08, 5.808, 16.559], [4.069, 1.288, 20.245], [4.084, 6.273, 22.406], [0.623, 0.102, 18.463], [2.318, 1.582, 18.281], [9.049, 3.291, 16.061], [3.207, 7.931, 16.499], [2.134, 2.518, 16.042], [1.945, 6.8, 18.112], [5.367, 7.996, 14.48], [2.468, 4.242, 18.338], [0.102, 8.215, 14.959], [0.793, -0.23, 14.368], [5.785, 10.283, 15.14], [5.941, 1.249, 18.31], [1.331, 6.268, 14.347], [2.38, 0.415, 12.98], [8.759, 7.894, 16.223], [0.524, 4.356, 16.481], [5.805, 5.52, 15.16], [2.807, 8.034, 13.901]]}, "notes_on_the_results": {"known_limit": "Where our DFT code holds a lanthanide's 4f shell in the core, it uses pslibrary's PAW files with an added f projector. That projector was set by agreement with VASP, so a repeat in VASP isn't wholly independent. "}, "run_times": ["melt and quench of 2 cells with the learned potential PET-MAD, 64 runs (161 atoms): 2,015 to 6,331 s each on 4 vCPUs (AMD EPYC, Intel Xeon).", "r²SCAN relaxation in our DFT code, 127 runs (161 atoms): 126 to 974 s each on 16 vCPUs (AMD EPYC, Intel Xeon).", "HSE06 single point in our DFT code, 4 runs (161 atoms): 677 to 1,255 s each on 16 vCPUs (AMD EPYC, Intel Xeon)."]}